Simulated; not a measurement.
{"fragment": "AlF3", "formula": "AlF3", "face": "IrAl(110)", "about": "Part of a network of reactions for the thermal atomic layer deposition of IrAl on itself. The slab was cut from the crystal at rev-vdW-DF2's lattice (a = 3.006 Å), and is 6.5 Å thick, with its lowest 50% of atoms held and Al and Ir outermost. In rev-vdW-DF2 it had the lowest surface energy, by only 1 to 3%, of 8 endings of 5 low-index faces that aren't polar, each in its smallest cell, at chemical potentials midway between those of the film's equilibria with its two neighbouring solids. In rev-vdW-DF2's tests of this slab with Cl, CO and an adatom, a finer k-mesh than the energies' moved an energy of adsorption by up to 0.04 eV (2.2%), a wider cell (where the site was the same) by 0.02 eV (1.0%), and more held layers by 0.08 eV (4.1%), where the percentages are of those energies' mean size.", "method": "Plane-wave PAW DFT. rev-vdW-DF2 made the structures and vibrations, from starts that learned potentials proposed, and r²SCAN+rVV10, optB88-vdW and RPBE are single points on those structures. optB88-vdW is close kin to rev-vdW-DF2, so their agreement shows little, and RPBE has no dispersion, so it binds large fragments too weakly. A star marks what is adsorbed. Each fragment is alone in its cell on a clean face, where a film that grows is crowded and rough. Energies are electronic, with no zero-point energy unless they say so. The slab is Al32Ir32, with its lowest 32 atoms held, in a cell of 1.02 nm² by 22.5 Å, with a dipole correction. Its k-mesh is 2×2 shifted for structures and 3×3 for energies, which are extrapolated from a Gaussian smearing of 0.2 eV. Each energy had a search for lower electronic states. rev-vdW-DF2's also tested for a magnet, and the other methods have spin only where it found one. Free molecules and solids were relaxed in rev-vdW-DF2 too, in cells and meshes of their own, and each method has one cutoff for them and the slab. Atoms count as bonded within 1.22 times the sum of their covalent radii plus 0.1 Å, and hollows of different stacking aren't told apart. Wavenumbers are with the slab held still, so by the reduced mass the stretch of a bond to one of its atoms is too low, by up to about half where that atom is much the lighter.", "search": "The learned potential PET-MAD relaxed 112 starts, which were made by docking it at random sites. It then tried 64 changes to the lowest. Another learned potential relaxed 144 more starts. DFT relaxed 3 of the proposed structures.", "known_errors": ["Against 9 binding energies of H, O and small molecules on Ru, Rh and Ir, derived from measurements, the mean absolute error was 0.33 eV (29% of the mean size) in rev-vdW-DF2, 0.49 (43%) in r²SCAN+rVV10, 0.33 (29%) in optB88-vdW and 0.29 (25%) in RPBE. In rev-vdW-DF2, all of them were too strong. RPBE's error is mostly that of NH₃ and two alkanes, which it binds too weakly or not at all. In rev-vdW-DF2, 7 differences between them of over 0.2 eV (0.61 on average) were 25% off, and 100% had the right sign. So rev-vdW-DF2 missed our pass mark (0.2 eV and 25%, with differences under 50% off and 85% right in sign). Trends between faces are barely tested. No measured case had a halogen, a precursor or a large ligand, or was on Mo or a compound.", "In all 26 whole reactions that were checked against tabulated enthalpies (of metal halides, carbonyls and RuO₄), all four methods put the way from the gaseous precursor to the film too far uphill, by a mean 1.6 to 1.9 eV a molecule (47% to 57% of the mean size). Their spread doesn't show this error, and how it's shared among the steps is unknown.", "A random 75 early fragments were searched again, about three times as hard and from another seed. In rev-vdW-DF2 that found a state over 0.1 eV lower (3% of a mean formation energy) in 6 of them, by at most 0.8 eV. The larger ones among them had had about 50 to 65 starts on PET-MAD, where later ones have 112."], "adsorption_energy_eV": {"reaction": "AlF3(g) → AlF3*", "rev-vdW-DF2": -2.2, "r²SCAN+rVV10": -2.48, "optB88-vdW": -2.3, "RPBE": -1.54, "range": "0.94 eV, 44% of their mean size (0.28 eV without RPBE)", "signs": "agree"}, "formation_energy_eV": {"reaction": "Al(solid) + 3 HF(g) → AlF3* + 1.5 H2(g)", "rev-vdW-DF2": -5.92, "r²SCAN+rVV10": -6.27, "optB88-vdW": -6.36, "RPBE": -5.05, "range": "1.31 eV, 22% of their mean size (0.44 eV without RPBE)", "signs": "agree"}, "desorption": {"about": "Whole, by detailed balance with an ideal gas, assuming that every collision sticks with no barrier, on 15 sites a nm². It may react sooner. The adsorbate's atoms vibrate harmonically on a rigid slab, with imaginary modes and those under 50 cm⁻¹ raised to that, which understates the entropy of what is loosely bound.", "°C": [200, 300, 400], "rev-vdW-DF2_zero_point_change_on_adsorbing_eV": 0.03, "free_energy_of_adsorption_at_10_Pa_eV": {"rev-vdW-DF2": [-0.9, -0.64, -0.38], "r²SCAN+rVV10": [-1.18, -0.92, -0.66], "optB88-vdW": [-0.99, -0.73, -0.48], "RPBE": [-0.23, 0.03, 0.28]}, "log10_rate_constant_per_s": {"rev-vdW-DF2": [-5.6, -1.7, 1.0], "r²SCAN+rVV10": [-8.6, -4.2, -1.1], "optB88-vdW": [-6.6, -2.5, 0.3], "RPBE": [1.5, 4.1, 6.0], "range": [10.1, 8.3, 7.1], "range_without_RPBE": [3.0, 2.5, 2.1]}}, "in_rev-vdW-DF2": {"bonded": "Al to 2 Al and 1 Ir; F to 1 Al (×2)", "bonds_to_the_slab_Å": {"Al1–Ir(s)": [2.46], "Al1–Al(s)": [2.85, 2.85], "F2–Al(s)": [1.91], "F4–Al(s)": [1.91]}, "own_bonds_Å": {"Al1–F2": 1.81, "Al1–F3": 1.66, "Al1–F4": 1.81}, "bader_charge_e": -0.33, "bader_charges_e": {"Al1": 2.41, "F2": -0.94, "F3": -0.87, "F4": -0.94}, "work_function_eV": {"clean": 5.22, "with_it": 5.87}, "d_band_centre_of_the_bonded_atoms_when_clean_eV": -1.69, "largest_move_of_a_slab_atom_Å": 0.25, "wavenumbers_cm-1": "82 95 123 153 212 235 248 309 388 498 519 837", "poses_and_their_eV_above_it_on_the_structures_mesh": [["Al to 2 Al and 1 Ir; F to 1 Al (×2)", 0.0], ["Al to 2 Al and 1 Ir; F to 1 Al (×2)", 0.13]], "structure_Å": "Al1 0.00 0.00 2.15; F2 0.22 -1.80 2.13; F3 -0.71 0.50 3.56; F4 1.77 0.39 2.13; Al(s) 0.30 -2.10 0.25; Al(s) 2.08 0.42 0.24; Ir(s) -0.57 0.40 -0.21"}, "run_times": ["a search for a fragment's poses with the learned potential PET-MAD (68 atoms): 175 s on 16 vCPUs (Intel Xeon).", "relaxations with a learned potential, and not DFT (68 atoms): 19 s on one shared H100.", "rev-vdW-DF2 relaxation of a slab, 4 runs (64 to 68 atoms): 18 to 144 s each on 16 vCPUs (AMD EPYC, Intel Xeon).", "rev-vdW-DF2 single point on a slab, with a search for lower electronic states, 3 runs (64 to 68 atoms): 18 to 173 s each on 16 vCPUs (AMD EPYC).", "r²SCAN+rVV10 single point on a slab, with a search for lower electronic states, 2 runs (64 to 68 atoms): 67 to 236 s each on 16 vCPUs (AMD EPYC, Intel Xeon).", "optB88-vdW single point on a slab, with a search for lower electronic states, 2 runs (64 to 68 atoms): 24 s each on 16 vCPUs (AMD EPYC).", "RPBE single point on a slab, with a search for lower electronic states, 2 runs (64 to 68 atoms): 18 to 47 s each on 16 vCPUs (AMD EPYC, Intel Xeon).", "rev-vdW-DF2 force constants of an adsorbate by finite differences in the DFT code (68 atoms): 667 s on 16 vCPUs (Intel Xeon)."]}